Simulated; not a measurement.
{"formula": "Cs4FeO4", "space_group": "P2_1/c", "property": "effective masses", "method": {"name": "r²SCAN+U without spin–orbit coupling or phonons, as the bare bands' conductivity masses, averaged over each edge's carriers at 300 K", "program": "The DFT code and BoltzTraP2 26.3.1"}, "notes": ["A carrier's mass is the harmonic mean over directions.", "The distance to the next band is the least at one k-point, among the states within 0.1 eV of the edge.", "The moments are held in their order, which a real crystal may have lost at 300 K. Another order, even of nearly the same energy, can halve or double a heavy mass.", "Values are capped at 50 mₑ. A heavier mass is only rough, and the interpolation's noise can make it far too light.", "These masses can depend strongly on the U, and with the same U two codes differed by a quarter in one of our tests. Real carriers in such a crystal may hop as small polarons, which are left out.", "Coordinates of k are in the reciprocal axes of the conventional cell.", "The remaining notes are on the crystal's structure and ground state.", "In our tests on oxides, the gap in r²SCAN with a U missed measured ones by 0.5 eV on average, and was about as often too wide as too narrow.", "r²SCAN+U can choose the wrong magnetic order, or give one to a crystal that really has none."], "caution": "Some of these results are doubtful; see the notes after them.", "values": {"electron_mass_mₑ": 30, "electron_masses_by_direction_mₑ": {"along b": 13, "along c": 44, "normal to the bc plane": "over 50"}, "electron_density_of_states_mass_mₑ": 14, "effective_density_of_conduction_states_at_300_K_per_cm3": 1.3e+21, "conduction_bottom_at": "zone-boundary point k = (0, 0, 0.5)", "distance_to_the_next_conduction_band_of_its_spin_eV": 0.0, "hole_mass_mₑ": "over 50", "hole_masses_by_direction_mₑ": {"along c": 35, "along b": "over 50", "normal to the bc plane": "over 50"}, "hole_density_of_states_mass_mₑ": 16, "effective_density_of_valence_states_at_300_K_per_cm3": 1.7e+21, "valence_top_at": "Γ", "distance_to_the_next_valence_band_of_its_spin_eV": 0.0}, "structure": {"cell": {"a": 10.859, "b": 6.93, "c": 11.625, "beta": 98.94}, "sites": [["Cs", "4e", 0.0641, 0.0799, 0.3259], ["Cs", "4e", 0.1613, 0.619, 0.5075], ["Cs", "4e", 0.3905, 0.7087, 0.7866], ["Cs", "4e", 0.4071, 0.2353, 0.9317], ["Fe", "4e", 0.2408, 0.1309, 0.6465], ["O", "4e", 0.0936, 0.2246, 0.5785], ["O", "4e", 0.1984, 0.5012, 0.2696], ["O", "4e", 0.3363, 0.1524, 0.1648], ["O", "4e", 0.3395, 0.5368, 0.0808]], "relaxed_in": "r²SCAN+U (U = 2.5 eV on Fe)", "starting_structure": "a calculated one from the Materials Project"}, "ground_state": {"method": "r²SCAN+U", "program": "dft", "energy_above_hull_meV_per_atom": 0, "magnetic_order": "antiferromagnetic", "kind_of_order_is_decided_in_this_method": false}, "notes_on_the_results": {"notes": ["The conduction band comes within 0.02 eV of its bottom at Γ too.", "Electrons, whose edge lies at the zone-boundary point k = (0, 0, 0.5): 13.1 mₑ along b, 43.9 along c and 430 normal to the bc plane, with a harmonic mean of 29.6. Their band comes within 0.02 eV of that edge at Γ, where the gap counts as direct. Their density-of-states mass, with all bands and valleys, is 14.0 mₑ. Two bands of one spin meet at the edge, to within 5 meV.", "Holes, whose edge lies at Γ: 35.4 mₑ along c, 50 along b and 530 normal to the bc plane, with a harmonic mean of 60. Their density-of-states mass, with all bands and valleys, is 16.5 mₑ. At the edge's own wavevector, the next band of its spin lies 0.04 eV lower. Among the states within 0.1 eV of the edge, that vertical distance falls to zero.", "The gap of these bands, 1.11 eV, is well under HSE06's, 2.33, but HSE06 can overstate the gaps of such compounds, so either may be the nearer.", "The remaining notes are on the crystal's structure and ground state.", "The magnetic order is undecided, since the lowest states are too close to rank with confidence."], "on_the_method": {"known_error": "We have no test on magnets or on bands as narrow as its electrons' and holes', whose masses depend strongly on the functional and the U, and whose real carriers often hop as small polarons."}}, "run_times": {"this_property": ["r²SCAN+U single point with band energies, 5 runs (36 atoms, 48 k-points, spin-polarised): from 45 s (bands at 1 k-point) to 8.6 min (bands at 320 k-points) on 16 vCPUs (AMD EPYC), summing to 19 min.", "BoltzTraP2, band interpolation and Boltzmann transport (36 atoms, 12 bands, 36 irreducible k-points): 4 s on 4 vCPUs (Intel Xeon).", "Together these used 5.1 vCPU-hours."]}}